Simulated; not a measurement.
{"series": "Loss of PH3 from MCl5(PH3) as a neutral molecule, in the gas", "what_changes": "the central atom, M", "about": "These values are gathered from the members' own records, and the series may have further members that aren't given here. A pair of members is compared in the methods that have both. The methods disagree on it if two put it in opposite orders, each by more than any stated margin, and it's otherwise too close to tell if one is within that margin. Signs are counted likewise. A percentage is null where the mean size is within the margin. Agreement between methods doesn't show that they're right.", "quantities": [{"quantity": "the reaction's enthalpy at 298 K, in kJ/mol", "methods_and_checks": ["Single points, in Gaussian bases, on PBE0-D3(BJ) structures, with shared vibrational and spin–orbit terms. CCSD(T) is in a triple-zeta basis, with MP2's correction to quadruple zeta. A member may never have been made. The check that follows covers only the members that are marked as within it. On 25 measured binding enthalpies of neutral ligands (mostly CO on transition metals, and amines and ethers on group 13), ωB97M-V is off by a mean of 13 kJ/mol (12%), and misses the marks that were set beforehand."], "members": [{"member": "NbCl5(PH3)", "ωB97M-V": 54.6, "PBE0-D3(BJ)": 61.9, "r²SCAN-D4": 53.0, "ωB97M(2)": 59.7, "CCSD(T)": 57.4}, {"member": "TaCl5(PH3)", "ωB97M-V": 59.6, "PBE0-D3(BJ)": 66.8, "r²SCAN-D4": 58.0, "ωB97M(2)": 64.6, "CCSD(T)": 61.2}, {"member": "MoCl5(PH3)", "note": "It's within the check.", "ωB97M-V": 59.6, "PBE0-D3(BJ)": 68.1, "r²SCAN-D4": 56.6, "ωB97M(2)": 66.5, "CCSD(T)": 64.9}, {"member": "WCl5(PH3)", "note": "It's within the check. WCl5 has a degenerate ground state, whose spin–orbit lowering (about 13 kJ/mol to first order) is treated only roughly, and may be missed in part or wholly. Every method shares that error.", "ωB97M-V": 64.6, "PBE0-D3(BJ)": 75.2, "r²SCAN-D4": 66.9, "ωB97M(2)": 71.9, "CCSD(T)": 67.3}], "agreement": {"margin": 4.0, "all methods": {"on_each_member's_sign": {"agree": 4, "disagree": 0}, "on_each_pair's_order": {"agree": 2, "disagree": 0, "too_close_to_tell": 4}}, "PBE0-D3(BJ) against ωB97M-V": {"on_each_member's_sign": {"agree": 4, "disagree": 0}, "on_each_pair's_order": {"agree": 5, "disagree": 0, "too_close_to_tell": 1}, "mean_difference": 8.4, "mean_absolute_difference_as_percent_of_the_mean_size": 14.1, "mean_absolute_difference_in_changes_between_members_as_percent_of_their_mean_size": 38.0}, "r²SCAN-D4 against ωB97M-V": {"on_each_member's_sign": {"agree": 4, "disagree": 0}, "on_each_pair's_order": {"agree": 4, "disagree": 0, "too_close_to_tell": 2}, "mean_difference": -0.975, "mean_absolute_difference_as_percent_of_the_mean_size": 3.6, "mean_absolute_difference_in_changes_between_members_as_percent_of_their_mean_size": 53.0}, "ωB97M(2) against ωB97M-V": {"on_each_member's_sign": {"agree": 4, "disagree": 0}, "on_each_pair's_order": {"agree": 5, "disagree": 0, "too_close_to_tell": 1}, "mean_difference": 6.08, "mean_absolute_difference_as_percent_of_the_mean_size": 10.2, "mean_absolute_difference_in_changes_between_members_as_percent_of_their_mean_size": 29.0}, "CCSD(T) against ωB97M-V": {"on_each_member's_sign": {"agree": 4, "disagree": 0}, "on_each_pair's_order": {"agree": 3, "disagree": 0, "too_close_to_tell": 3}, "mean_difference": 3.1, "mean_absolute_difference_as_percent_of_the_mean_size": 5.2, "mean_absolute_difference_in_changes_between_members_as_percent_of_their_mean_size": 37.3}}}, {"quantity": "the length of the bond that breaks, in Å", "methods_and_checks": ["Relaxed in PBE0-D3(BJ), in the DFT code. On 33 measured gas-phase bond lengths, PBE0-D3(BJ) is off by a mean of 0.009 Å (0.5%), and passes the marks that were set beforehand."], "members": [{"member": "NbCl5(PH3)", "PBE0-D3(BJ)": 2.704}, {"member": "TaCl5(PH3)", "PBE0-D3(BJ)": 2.703}, {"member": "MoCl5(PH3)", "PBE0-D3(BJ)": 2.585}, {"member": "WCl5(PH3)", "PBE0-D3(BJ)": 2.565}]}]}